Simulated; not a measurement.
{"formula": "La6Fe2In", "space_group": "Immm", "property": "magnetic ground state among collinear orders", "method": {"name": "r²SCAN", "program": "dft", "known_error": "On metals of V to Ni other than oxides and halides in our tests, it told rightly whether a magnet has a net moment or is an antiferromagnet in 82 of 96, made strong magnets' net moments 14% too large on average, and gave moments to 13 of 22 that have no magnetic order. Its competing phases and elements may have used any of our builds. Put on one zero, their energies agreed within 0.13 meV per atom in nine of ten, but about one magnetic run in fifty ended in another state."}, "notes": ["The moments are spins alone, and a site's is that within a sphere whose radius is about 0.4 of its atom's shortest bond.", "A label such as La2 counts that element's sites, in the structure's order.", "The polarisation is averaged over about 0.1 eV.", "Moments that are too large can reverse the polarisation's sign, as they do in iron.", "r²SCAN puts the magnetic metals Cr, Fe and Co too low in energy beside many of their compounds, so one that has been made can seem unstable, most of all where that element is among its competing phases.", "In our tests r²SCAN made most magnetic metals' net moments too large, a few by over half. A weak moment can be several times too large, and even a large one may not be real."], "caution": "Some of these results are doubtful; see the notes after them.", "structure": {"cell": {"a": 10.115, "b": 10.158, "c": 10.72}, "sites": [["La", "8l", 0, 0.291, 0.2333], ["La", "8m", 0.1968, 0, 0.1863], ["La", "8n", 0.2833, 0.3136, 0], ["Fe", "4g", 0, 0.1183, 0], ["Fe", "4i", 0, 0, 0.3936], ["In", "2b", 0, 0.5, 0.5], ["In", "2d", 0.5, 0, 0.5]], "relaxed_in": "r²SCAN", "starting_structure": "a calculated one from the Alexandria database"}, "values": {"magnetic_order": "ferrimagnetic", "kind_of_order_is_decided_in_this_method": true, "net_moment_μB_per_formula_unit": 0.39, "magnetisation_T": 0.017, "site_moments_μB": {"La2": -0.08, "La3": 0.16, "Fe1": 2.63, "Fe2": -2.5, "In2": -0.04}, "spin_polarisation_at_fermi_level_percent": 1, "list_of_orders": [{"order": "spins opposed in none of the Fe2–Fe2 pairs at 2.26 Å, none of the Fe1–Fe2 pairs at 4.32 Å and all at 6.57 Å", "energy_meV_per_magnetic_atom": -30}, {"order": "the ground state's order (spins opposed in none of the Fe2–Fe2 pairs at 2.26 Å, all of the Fe1–Fe2 pairs at 4.32 Å and all at 6.57 Å)", "energy_meV_per_magnetic_atom": -22}, {"order": "spins opposed in none of the Fe2–Fe2 pairs at 2.26 Å, none of the Fe1–Fe2 pairs at 4.32 Å and half at 6.57 Å", "energy_meV_per_magnetic_atom": -13.5}, {"order": "parallel spins", "energy_meV_per_magnetic_atom": 0}, {"order": "spins opposed in all of the Fe2–Fe2 pairs at 2.26 Å, all of the Fe1–Fe2 pairs at 4.32 Å and half at 6.57 Å", "energy_meV_per_magnetic_atom": 135}]}, "ground_state": {"method": "r²SCAN", "program": "dft", "energy_above_hull_meV_per_atom": 102}, "notes_on_the_results": {"notes": ["By their coarse meshes of k-points, the list's energies can be several meV off.", "Spins are parallel out to 2.40 Å, and opposed in all of the Fe1–Fe2 pairs at 4.39 Å.", "This is the lowest state found from 14 collinear starts. The list's distances and energies, per Fe, are from rougher runs with fewer k-points, on the structure relaxed from parallel spins. With the two compared states relaxed and with the full k-points, this state lies 44 meV per Fe below parallel spins. The order that is lowest in the list ends 9.1 meV per Fe above this one. The list leaves out further states, from −1.7 up.", "This order ends lower than in the list, after a relaxation that strains the crystal by up to 2.6% and shifts atoms by up to 0.12 Å."]}}